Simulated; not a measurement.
{"formula": "Ti2NbPd", "space_group": "P4/mmm", "property": "optical response and colour of a metal", "method": {"name": "r²SCAN", "program": "dft", "known_error": "In our tests on 21 metals, its reflectance near 633 nm missed the measured one by 4 percentage points in the median, but by 19 to 28 in copper, TiN and AuAl₂, and in an earlier test by 38 in VN."}, "notes": ["The spectrum is that of independent particles, without local fields or spin–orbit coupling. The free electrons' damping isn't calculated, but taken as 0.1 eV. The transitions between bands are smeared by 0.1 eV, and their lifetimes, which would smooth peaks and dips, are left out.", "A reflectance is a flat surface's at normal incidence, and the colour is that of its mirror reflection in daylight. They and ε are means over polarisations. The film is free-standing and has that mean ε, and the sunlight is AM1.5G. The sphere is far smaller than the wavelength, and a value for a range is a mean over photon energy. The dip is the lowest clear local minimum from 390 to 750 nm, and its place is only rough.", "The lowest plasmon is taken as the first energy at which ε₁ rises through zero with an ε₂ under 2, or under 5 if that zero is sharp. The strongest peak of energy loss can lie far higher. Over 8 eV ε₁ often grazes zero, so the plasmon can be many eV wide, and another zero could have counted. Its energy hasn't been tested against measurement."], "structure": {"cell": {"a": 3.19, "c": 6.442}, "sites": [["Ti", "2g", 0, 0, 0.2513], ["Nb", "1c", 0.5, 0.5, 0], ["Pd", "1d", 0.5, 0.5, 0.5]], "relaxed_in": "r²SCAN", "starting_structure": "a calculated one from the Alexandria database"}, "values": {"unscreened_plasma_energy_of_free_electrons_eV": 5.09, "least_unscreened_plasma_energy_over_polarisations_eV": 4.0, "polarisation_of_plasmon_and_onset": "across c", "lowest_plasmon_eV": 10.67, "interband_onset_eV": null, "reflectance_percent": {"450 nm": 50, "550 nm": 62, "633 nm": 65, "650 nm": 64}, "permittivity_at_633_nm": {"ε1": -9.3, "ε2": 25}, "dip_in_reflectance": {"wavelength_nm": 420, "reflectance_percent": 49}, "interband_ε2": {"0.5 eV": 77, "0.75 eV": 69, "1 eV": 54, "1.25 eV": 31, "1.5 eV": 31, "2 eV": 23, "3 eV": 16, "5 eV": 10}, "plasmonic_quality_−ε1/ε2_at_633_nm": 0.37, "colour_CIELAB": {"L*": 82, "a*": -1, "b*": 10, "C*": 10}, "sunlight_absorbed_by_an_opaque_piece_percent": 35, "daylight_through_a_10_nm_film_percent": 22, "width_of_hyperbolic_range_eV": 0.0, "absorption_of_a_small_sphere_in_water_um2_per_um3": {"400 to 700 nm": 14, "700 to 1350 nm": 4.0}, "mean_interband_ε2_from_800_to_2500_nm": 51}, "ground_state": {"method": "r²SCAN", "program": "dft", "energy_above_hull_meV_per_atom": 16, "magnetic_order": "none"}, "notes_on_the_results": {"notes": ["The free electrons' plasma energy is 5.09 eV (5.6 across c and 4.0 along c). The plasmon is given for light polarised across c, where the crystal conducts best. That polarisation's ε₁ first rises through zero at 2.89 eV, but with an ε₂ of 14 that is too damped to count as a plasmon. The lowest zero that is sharp, or has little loss, is the plasmon at 10.67 eV.", "For light polarised across c, the ε₂ of the transitions between bands is already over 1 at 0.3 eV, the lowest energy that is looked at, so no onset is given. A clear window, in which it stays under 1 just above the plasmon, is looked for only where the plasmon lies under 5 eV.", "At 633 nm, by axis, ε is −13 + 26i across c and −1.8 + 23i along c. Depending on the polarisation, it reflects 68% across c and 57% along c, a contrast of 11 points.", "The absorption of a small sphere of it in water has no strong, clear peak between 0.5 and 5 eV, but rises to 51 μm² per μm³ by 5 eV. The sphere's plasmon needs ε₁ near −3.5 and a small ε₂.", "From 2.09 eV to 2.88 eV, ε₁ is negative for one polarisation and positive for another, and that is the widest of several such stretches. But to count as hyperbolic it has to be larger in size than ε₂ in both, and no such range is 0.05 eV wide. Within that stretch it comes nearest at 2.56 eV, where ε is −4.4 + 13i across c and 2.4 + 19i along c."]}, "run_times": {"this_property": ["r²SCAN single point with independent-particle optics (4 atoms, 968 k-points, 41 empty bands, k·p interpolation between the k-points): 6.4 min on 4 vCPUs (Intel Xeon)."]}}